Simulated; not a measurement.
{"formula": "Rb2ZnCl2F2", "space_group": "I4/mmm", "property": "effective masses", "method": {"name": "r²SCAN without spin–orbit coupling or phonons, as the bare bands' conductivity masses, averaged over each edge's carriers at 300 K", "program": "The DFT code and BoltzTraP2 26.3.1", "known_error": "We have no test on bands as narrow as its holes', whose masses depend strongly on the functional, and whose real carriers often hop as small polarons, while in our tests the electrons' masses of 12 semiconductors were 8% off HSE06's."}, "notes": ["A carrier's mass is the harmonic mean over directions.", "The distance to the next band is the least at one k-point, among the states within 0.1 eV of the edge.", "Coordinates of k are in the reciprocal axes of the conventional cell.", "The remaining notes are on the crystal's structure and ground state.", "The gap of a halide in r²SCAN is typically 25 to 35% too narrow, by our tests."], "values": {"electron_mass_mₑ": 0.5, "electron_masses_by_direction_mₑ": {"in the ab plane": 0.6, "along c": 0.38}, "electron_density_of_states_mass_mₑ": 0.51, "effective_density_of_conduction_states_at_300_K_per_cm3": 9e+18, "conduction_bottom_at": "Γ", "distance_to_the_next_conduction_band_eV": 2.97, "hole_mass_mₑ": 4.2, "hole_masses_by_direction_mₑ": {"in the ab plane": 2.9, "along c": 39}, "hole_density_of_states_mass_mₑ": 6.3, "effective_density_of_valence_states_at_300_K_per_cm3": 4e+20, "valence_top_at": "zone-boundary point k = (0.5, 0.5, 0)", "distance_to_the_next_valence_band_eV": 0.14}, "structure": {"cell": {"a": 4.458, "c": 15.236}, "sites": [["Rb", "4e", 0, 0, 0.3767], ["Zn", "2a", 0, 0, 0], ["Cl", "4e", 0, 0, 0.1531], ["F", "4c", 0, 0.5, 0]], "relaxed_in": "r²SCAN", "starting_structure": "a calculated one from the Alexandria database"}, "ground_state": {"method": "r²SCAN", "program": "dft", "energy_above_hull_meV_per_atom": 50, "magnetic_order": "none"}, "run_times": {"this_property": ["r²SCAN single point with band energies, 3 runs (7 atoms, 75 k-points): from 7 s (bands at 23 k-points) to 10 s (bands at 86 k-points) on 4 vCPUs (Intel Xeon), summing to 27 s.", "r²SCAN single point with band energies, 3 runs (7 atoms, 75 k-points): from 6 s to 8 s (both of those: bands at 320 k-points) on 16 vCPUs (Intel Xeon), summing to 21 s.", "BoltzTraP2, band interpolation and Boltzmann transport (7 atoms, 5 bands, 362 irreducible k-points): 15 s on 4 vCPUs (Intel Xeon).", "Together these used 8.4 vCPU-minutes."]}}